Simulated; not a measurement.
{"property": "adsorption energy", "adsorbate": "MoF6", "adsorbate_name": "molybdenum hexafluoride", "adsorbate_formula": "F6Mo", "surface": "bare bixbyite In₂O₃(111)", "series": ["Adsorption of compounds of Mo on bare bixbyite In₂O₃(111), changing the ligands", "Adsorption of the compounds MF6 on bare bixbyite In₂O₃(111), changing the central atom M", "Adsorption of MoF6 on bare oxides, changing the oxide", "Adsorption of MoF6 on bixbyite In₂O₃(111), changing how the surface is ended"], "definition": "The energy of the slab with one adsorbate, less those of the relaxed clean slab and the free adsorbate, so that a negative one means binding. It has no zero-point, thermal or spin–orbit term.", "method": "Plane-wave PAW DFT, with a dipole correction and Gaussian smearing of 0.01 eV, extrapolated to none. r²SCAN+rVV10 relaxed the slabs at a cutoff of 570 eV with the Γ point. rev-vdW-DF2, RPBE-D3, HSE06-D3 and ωB97M-V are self-consistent single points on those structures, at 510 eV (570 for ωB97M-V). D3 is the dftd3 library's, with zero damping for RPBE and Becke–Johnson damping for HSE06. The free adsorbate is in a box, at Γ. The DFT code's cutoffs are the middle of a smooth edge, and its single points have its search for lower electronic states. The slab's runs have no spin, and that with the adsorbate was tested for a magnetic state.", "slab": "The slab was cut from the bulk crystal, with 3 trilayers, of which the lowest is held. Its back is bare and relaxed. Its cell has 72 O and 48 In, and one adsorbate on one side, which is 0.56 per nm².", "search": "The learned potential PET-MAD with D3 and another learned potential proposed poses from 240 starts and 48 further moves. DFT took a few steps in 12 trials, and went on to relax 4. The search was for the whole molecule, and didn't look for its reactions, whose products may lie much lower. Starts were put in contact, so a barrier may lie between the gas and a structure here.", "known_errors": "Against 25 measured energies of small molecules on bare MgO, TiO₂ and ZnO, r²SCAN+rVV10 passed our check. It missed them by 0.12 eV on average (20% of their mean), always binding too strongly, and changes between like cases by 0.08 eV (23%). The other methods' errors in the energies were 9% in rev-vdW-DF2, 17% in RPBE-D3, 24% in HSE06-D3 and 19% in ωB97M-V. None of those adsorbates had F or Mo, so this case counts as unchecked. In 76 adsorptions of molecules on silicon and, less often, its oxide and nitride, mostly weak ones, the mean differences from our values corrected to CCSD(T) were 8% (0.05 eV) for r²SCAN+rVV10, 10% for rev-vdW-DF2, 12% for ωB97M-V, 15% for RPBE-D3 and 17% for HSE06-D3. In 70 random cases, two searches that were at least as thorough as this one differed by over 0.05 eV in five (by up to 1.2 eV, or about 50%), and in a sixth only one of them found a minimum with the molecule whole. So a lower structure is missed in a few per cent or more. In 25 cases, 1.3 to 2 times the area moved the energy by 0.02 eV on average (1%), and 0.19 at most. In 27 cases on nine crystalline faces, a slab half as thick again moved it by 0.01 eV on average (1%) and 0.08 at most, but on rutile TiO₂(110) the thickness moved it by up to 0.3 eV (12%).", "doubts": ["Some of these results are doubtful; see the notes after them."], "adsorption_energy_eV": {"r²SCAN+rVV10": -2.13, "rev-vdW-DF2": -1.43, "RPBE-D3": -1.17, "HSE06-D3": -2.1, "ωB97M-V": -2.21}, "agreement": "The 5 functionals agree on the sign. They span 1.04 eV, or 49% of r²SCAN+rVV10's value.", "lower_product_from_another_start": {"about": "So in r²SCAN+rVV10 the whole adsorbate is at best metastable. The barrier to this wasn't calculated and may be high, and other products may lie lower.", "binding": "It is split into F5MoO (with O from the slab, bonded to the surface's In) and F (bonded to the surface's In). Within the adsorbate 1 Mo–F bond opened. Within the slab 3 In–O bonds opened.", "energy_from_the_same_zero_eV": {"r²SCAN+rVV10": -3.91, "rev-vdW-DF2": -3.16, "RPBE-D3": -3.09, "HSE06-D3": -4.07, "ωB97M-V": -4.26}}, "in_r²SCAN+rVV10": {"geometry": {"about": "A bond here is a distance within 0.4 Å of the sum of two covalent radii, or 0.3 Å with H.", "binding": "Its Mo is bonded to 1 O of the surface; 2 of its F are each bonded to 1 In of the surface. Within the slab 1 In–O bond opened.", "bonds_to_the_surface": {"adsorbate Mo (which had bonds to 6 F) to surface O (which had bonds to 3 In)": {"ang": [1.82], "bond_index_ICOBI": [1.17]}, "adsorbate F (which had bonds to 1 Mo) to surface In (which had bonds to 5 O)": {"ang": [2.12, 2.17], "bond_index_ICOBI": [0.33, 0.31]}}, "height_of_its_lowest_F_over_the_outermost_O_ang": 0.53, "its_most_changed_bonds_free_and_adsorbed_ang": {"Mo–F": [[1.829, 2.178], [1.829, 2.091], [1.829, 1.859], [1.829, 1.851]]}, "largest_move_in_the_slab_but_for_H_ang": {"O": 0.55}, "shortest_distance_to_its_periodic_images_ang": 10.99}, "parts_of_the_energy_eV": {"straining_the_slab": 1.97, "straining_the_adsorbate": 4.29, "joining_the_two_in_those_shapes": -8.39}, "rVV10's_term_within_the_whole_eV": -0.4, "bader_charges_e": {"net_on_the_adsorbate's_atoms": -0.55, "at_its_closest_bonds_before_and_after": {"adsorbate Mo (which had bonds to 6 F)": [3.25, 3.12], "surface O (which had bonds to 3 In)": [-1.24, -1.08], "adsorbate F (which had bonds to 1 Mo)": [-0.54, -0.7], "surface In (which had bonds to 5 O)": [1.89, 2.0]}}, "dipole_of_the_free_adsorbate_debye": 0.0, "shift_of_the_vacuum_level_on_adsorption_eV": 0.86, "other_relaxed_structures": [{"binding": "Its Mo is bonded to 1 O of the surface; 2 of its F are each bonded to 1 In of the surface. Within the slab 1 In–O bond opened.", "closest_bonds": ["adsorbate Mo (which had bonds to 6 F) to surface O (which had bonds to 3 In), 1.82 Å", "adsorbate F (which had bonds to 1 Mo) to surface In (which had bonds to 5 O), 2.16 Å"], "energy_from_the_same_zero_eV": -2.08}], "structure": {"about": "In Å, from the slab's nearest atom, with z along the outward normal.", "cell_ang": [[14.324, 0.0, 0.0], [-7.162, 12.405, 0.0], [0.0, 0.0, 29.0]], "adsorbate": ["Mo -0.88 -0.22 1.57", "F -0.32 1.27 2.50", "F -2.52 -0.83 0.28", "F -2.35 -0.14 2.70", "F -1.06 -2.06 1.71", "F -1.91 1.40 0.75", "F 0.69 -0.77 2.39"], "nearest_atoms_of_the_slab": ["O 0.00 0.00 0.00", "In -1.37 1.51 -1.29", "In -2.98 -1.94 -1.53", "O -1.47 -0.40 -2.23", "O -1.23 -2.96 -1.00", "O -1.39 3.63 -0.91", "O -4.76 -0.85 -1.79", "O -3.29 1.98 -2.01", "In 0.26 -1.67 -1.59", "In -3.36 4.17 -1.22", "In -5.22 1.34 -1.44", "O 1.83 -2.82 -0.75", "In 2.15 1.33 -1.26"]}}, "orbital_levels_from_the_vacuum_eV": {"about": "A thin slab's edges differ from a thick crystal's, and may be those of either face. An empty level within 1.2 eV of the vacuum is left out.", "r²SCAN+rVV10": {"clean_slab_over_the_whole_zone": {"highest_filled": -6.5, "lowest_empty": -5.09}, "free_adsorbate": {"highest_filled": -11.13, "lowest_empty": -6.26}, "with_the_adsorbate_on_the_mesh": {"highest_filled": -7.37, "lowest_empty": -5.91, "shares_of_those_on_the_adsorbate": [0.0, 0.01]}}, "HSE06": {"clean_slab_over_the_whole_zone": {"highest_filled": -7.18, "lowest_empty": -4.79}, "free_adsorbate": {"highest_filled": -12.32, "lowest_empty": -6.09}, "with_the_adsorbate_on_the_mesh": {"highest_filled": -8.1, "lowest_empty": -5.65, "shares_of_those_on_the_adsorbate": [0.0, 0.01]}}}, "notes_on_the_results": {"doubts": ["It counts as whole, but has 1 Mo–F bond stretched by over 18%, and so has gone part of the way to a reaction."]}, "runs_below": "They are those on the slab with its adsorbate, and any that ran out of memory. The references' had like inputs, and are left out with their warnings. The first steps were stopped after six on purpose, which the DFT code can call a failure.", "run_times": ["relaxations with a learned potential, and not DFT (127 atoms): 39 s on one shared H100.", "search for poses with the learned potential PET-MAD-S 1.6.0 and D3 (127 atoms): 1,405 s on 16 vCPUs (AMD EPYC).", "r²SCAN+rVV10 first steps from several poses in the DFT code, 4 runs (127 atoms): 229 to 796 s each on 8 vCPUs (AMD EPYC, Intel Xeon).", "r²SCAN+rVV10 relaxation, 3 runs (127 atoms): 128 to 179 s each on 8 vCPUs (AMD EPYC, Intel Xeon).", "r²SCAN+rVV10 single point, 3 runs (127 atoms): 261 to 392 s each on 16 vCPUs (Intel Xeon).", "rev-vdW-DF2 and RPBE single points, 2 runs (127 atoms): 88 to 179 s each on 8 vCPUs (Intel Xeon).", "HSE06 single point, 2 runs (127 atoms): 914 to 937 s each on 8 vCPUs (AMD EPYC, Intel Xeon).", "run in the DFT code that needed more memory, 2 runs: 683 to 810 s each on 8 vCPUs (AMD EPYC).", "ωB97M-V single point, 2 runs (127 atoms): 1,374 to 2,716 s each on 16 vCPUs (Intel Xeon)."]}